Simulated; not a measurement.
{"formula": "Sc2NiGa3", "space_group": "Cm", "property": "electric field gradients and quadrupole couplings", "method": {"name": "r²SCAN", "program": "our DFT code", "known_error": "In our tests on 74 crystals, 83 quadrupole couplings of various elements lay typically 10% from the measured ones, and within 25% four times in five, though small ones can be far off."}, "notes": ["The gradients are for atoms at rest. Vzz is the tensor's principal value of largest size. A coupling is the size of eQVzz/h, for the isotope's tabulated quadrupole moment Q (Stone, IAEA, INDC(NDS)-0833, 2021). A site's number counts its element's sites in the structure's order.", "The gradient at Ni is less sure than the known error says. In our repeats of gradients over 0.3 × 10²¹ V/m² that passed our other checks, our DFT code's and VASP's sizes differed by over a quarter at 17 of 48 sites of Ni and 12 of 44 of Ir, against 4% of all others."], "caution": "Some of these results are doubtful; see the notes after them.", "structure": {"cell": {"a": 9.718, "b": 4.197, "c": 6.579, "beta": 131.77}, "sites": [["Sc", "2a", 0, 0, 0], ["Sc", "2a", 0.0729, 0, 0.5724], ["Ni", "2a", 0.3617, 0, 0.5627], ["Ga", "2a", 0.3677, 0, 0.1834], ["Ga", "2a", 0.6805, 0, 0.9542], ["Ga", "2a", 0.7087, 0, 0.4195]], "relaxed_in": "r²SCAN", "starting_structure": "a calculated one from the Alexandria database"}, "values": {"sites": {"Sc1": {"Vzz_1e21_V_per_m2": -1.82, "asymmetry": 0.22, "isotope": "45Sc", "quadrupole_coupling_size_MHz": 9.69, "highest_NQR_line_MHz": 2.07}, "Sc2": {"Vzz_1e21_V_per_m2": 2.33, "asymmetry": 0.74, "isotope": "45Sc", "quadrupole_coupling_size_MHz": 12.4, "highest_NQR_line_MHz": 2.5}, "Ni": {"Vzz_1e21_V_per_m2": -2.17, "asymmetry": 0.8, "isotope": "61Ni", "quadrupole_coupling_size_MHz": 8.51, "highest_NQR_line_MHz": 4.68}, "Ga1": {"Vzz_1e21_V_per_m2": -2.41, "asymmetry": 0.2, "Vzz_axis": "at 58° to its shortest bond (to Ga)", "isotope": "69Ga", "quadrupole_coupling_size_MHz": 9.95, "highest_NQR_line_MHz": 5.01}, "Ga2": {"Vzz_1e21_V_per_m2": 5.16, "asymmetry": 0.91, "Vzz_axis": "at 68° to its shortest bond (to Ni)", "isotope": "69Ga", "quadrupole_coupling_size_MHz": 21.3, "highest_NQR_line_MHz": 12.1}, "Ga3": {"Vzz_1e21_V_per_m2": 9.99, "asymmetry": 0.89, "Vzz_axis": "at 83° to its shortest bond (to Ni)", "isotope": "69Ga", "quadrupole_coupling_size_MHz": 41.3, "highest_NQR_line_MHz": 23.3}}}, "ground_state": {"method": "r²SCAN", "program": "our DFT code", "energy_above_hull_meV_per_atom": 42, "magnetic_order": "none"}, "notes_on_the_results": {"notes": ["By Löwdin's projections, Ga1's p orbital along the axis of Vzz holds 0.88 electrons, and the two across it 0.82 each on average; Ga2's p orbital along the axis of Vzz holds 0.80 electrons, and the two across it 0.88 each on average; Ga3's p orbital along the axis of Vzz holds 0.72 electrons, and the two across it 0.95 each on average. These counts move charge from anions to cations, so they compare only between sites with like neighbours, and to about 0.03 electron. In our tests such counts followed large changes of a gradient, but not always those of about 10%.", "At Sc1, Sc2 and Ni, a coarser mesh of k-points may change the gradient by up to a quarter, or by 0.04 × 10²¹ V/m² where it is small.", "Where the asymmetry is near 1, Vzz's sign and axis say little."]}, "run_times": {"this_property": ["Our DFT code, r²SCAN single point with electric field gradients, 2 runs (6 atoms): 30 s (2,048 k-points) and 43 s (4,400 k-points) on 16 vCPUs.", "Our DFT code, r²SCAN single point (6 atoms, 900 k-points): 73 s on 4 vCPUs (Intel Xeon).", "Together these used 24 vCPU-minutes."]}}